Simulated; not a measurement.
{"step": "Mo(CO)4* → Mo(CO)3* + CO*", "face": "tetragonal MoSi₂(112)", "about": "Part of a network of reactions for the thermal atomic layer deposition of MoSi2 on itself. The slab was cut from the crystal at rev-vdW-DF2's lattice (a = 3.215, c = 7.867 Å), and is 8.3 Å thick, with its lowest 57% of atoms held and Si outermost. In rev-vdW-DF2 it had the lowest surface energy of 19 endings of 9 low-index faces that aren't polar, each in its smallest cell, at chemical potentials midway between those of the film's equilibria with its two neighbouring solids. In rev-vdW-DF2's tests of this slab with Cl, CO and an adatom, a finer k-mesh than the energies' moved an energy of adsorption by up to 0.02 eV (1.8%), a wider cell (where the site was the same) by 0.03 eV (2.3%), and more held layers by 0.09 eV (7.4%), where the percentages are of those energies' mean size. Its outer atoms shift off their symmetric places, in patterns that lie within 0.02 eV a cell of one another. The film is taken to be this form of the crystal, though it may grow in another, or be amorphous.", "method": "Plane-wave PAW DFT in our DFT code. rev-vdW-DF2 made the structures and vibrations, from starts that learned potentials proposed, and r²SCAN+rVV10, optB88-vdW and RPBE are single points on those structures. optB88-vdW is close kin to rev-vdW-DF2, so their agreement shows little, and RPBE has no dispersion, so it binds large fragments too weakly. A star marks what is adsorbed. Each fragment is alone in its cell on a clean face, where a film that grows is crowded and rough. Energies are electronic, with no zero-point energy unless they say so. The slab is Mo24Si60, with its lowest 48 atoms held, in a cell of 1.24 nm² by 25 Å, with a dipole correction. Its k-mesh is 2×2 shifted for structures and 3×3 for energies, which are extrapolated from a Gaussian smearing of 0.2 eV. Each energy had a search for lower electronic states. rev-vdW-DF2's also tested for a magnet, and the other methods have spin only where it found one. Wavenumbers are with the slab held still, so by the reduced mass the stretch of a bond to one of its atoms is too low, by up to about half where that atom is much the lighter. Reactants and products are each at their lowest found, and apart, from runs that aren't among those timed here. Atoms count as bonded within 1.22 times the sum of their covalent radii plus 0.1 Å, and hollows of different stacking aren't told apart.", "search": "The learned potential PET-MAD began 18 scans and 40 guesses with the bonds half made, and refined the lowest, which it also tried at 24 other places. Another learned potential climbed from 32 copies of the lowest tops. DFT tried 2 of the lowest paths, and a lower one may exist. Moves between sites and conformers are taken to be faster than the step. One calculator jumped between all these structures, which is the likely cause of any warning on its trajectory's energy.", "known_errors": ["Against 15 barriers of small molecules on Ru, Rh, Ir and NiAl, derived from measurements (three are those of functionals that match molecular beams, one of them RPBE), the mean absolute error was 0.41 eV (46% of the mean size) in rev-vdW-DF2, 0.50 (55%) in r²SCAN+rVV10, 0.35 (39%) in optB88-vdW and 0.16 (18%) in RPBE. On average rev-vdW-DF2 put the 7 from the gas 0.56 eV (77%) too low, the 5 splittings on the surface 0.29 eV (31%) too low and the 3 recombinations 0.28 eV (22%) too high. In rev-vdW-DF2, 29 differences between them of over 0.2 eV (0.87 on average) were 58% off, and 86% had the right sign. So rev-vdW-DF2 missed our pass mark (0.2 eV and 25%, with differences under 50% off and 85% right in sign). RPBE met it. Trends between faces are barely tested. No measured case had a halogen, a precursor or a large ligand, or was on Mo or a silicide.", "In all 26 whole reactions that were checked against tabulated enthalpies (of metal halides, carbonyls and RuO₄), all four methods put the way from the gaseous precursor to the film too far uphill, by a mean 1.6 to 1.9 eV a molecule (47% to 57% of the mean size). Their spread doesn't show this error, and how it's shared among the steps is unknown.", "A random 162 steps were searched again on PET-MAD alone, about three times as hard and from another seed. In rev-vdW-DF2 its top was over 0.1 eV lower (about 14% of a typical barrier) in 24, and that much higher in 11. Only 10 of the lower ones were converged saddles that lead to the products, and those were at most 0.5 eV lower.", "As a test of the program alone, VASP made r²SCAN+rVV10 single points on the same structures for 1099 steps of smaller fragments without spin. Its barriers differed from our DFT code's by a mean 0.004 eV (0.6% of their mean size), and by at most 0.03."], "outcome": "The top is a saddle that was converged on DFT's forces, with a negative curvature along its mode. DFT relaxations from its two sides gave the structures before and after it. Those could stop at 0.05 eV/Å, so either may be a shelf and no true minimum.", "top_above_the_reactants_eV": {"r²SCAN+rVV10": 1.06, "optB88-vdW": 0.94, "RPBE": 0.75}, "reaction_energy_eV": {"rev-vdW-DF2": -0.26, "r²SCAN+rVV10": -0.17, "optB88-vdW": -0.29, "RPBE": -0.5, "range": "0.33 eV, 108% of their mean size (0.12 eV without RPBE)", "signs": "agree"}, "rates": {"about": "By transition-state theory, at kT/h over the highest in free energy of the top and the two sides, with no tunnelling, diffusion or count of equivalent paths. Where two fragments meet, a constant is per site, and is to be multiplied by both coverages. The adsorbate's atoms vibrate harmonically on a rigid slab, with imaginary modes and those under 50 cm⁻¹ raised to that, which understates the entropy of what is loosely bound.", "°C": [200, 300, 400], "forward": {"rev-vdW-DF2_zero_point_change_to_the_top_eV": -0.01, "rev-vdW-DF2_prefactor_over_the_top_at_300_°C_per_s": "2.8e+13", "log10_rate_constant_per_s": {"rev-vdW-DF2": [3.1, 5.0, 6.3], "r²SCAN+rVV10": [2.2, 4.2, 5.6], "optB88-vdW": [3.5, 5.3, 6.5], "RPBE": [5.5, 7.0, 8.0], "range": [3.3, 2.8, 2.4], "range_without_RPBE": [1.3, 1.1, 0.9]}}, "backward": {"rev-vdW-DF2_zero_point_change_to_the_top_eV": -0.02, "rev-vdW-DF2_prefactor_over_the_top_at_300_°C_per_s": "2.5e+12", "log10_rate_constant_per_s": {"rev-vdW-DF2": [-0.6, 1.7, 3.3], "r²SCAN+rVV10": [-0.5, 1.7, 3.3], "optB88-vdW": [-0.4, 1.8, 3.4], "RPBE": [-0.7, 1.6, 3.2], "range": [0.3, 0.2, 0.2], "range_without_RPBE": [0.2, 0.1, 0.1]}}}, "in_rev-vdW-DF2": {"apart": {"Mo(CO)4*": "Mo to 1 Mo and 5 Si; C to 1 Mo and 2 Si; O to 1 Si", "Mo(CO)3*": "Mo to 2 Mo and 5 Si", "CO*": "C to 1 Mo"}, "along_the_path": {"before": {"eV_against_the_top_on_the_structures_mesh": -0.16, "parting_Mo1–C2_Å": 2.04, "bonded": "Mo to 1 Mo and 5 Si; C to 1 Si"}, "top": {"eV_against_the_top_on_the_structures_mesh": 0.0, "parting_Mo1–C2_Å": 2.63, "bonded": "Mo to 2 Mo and 5 Si; C to 1 Si"}, "after": {"eV_against_the_top_on_the_structures_mesh": -1.06, "parting_Mo1–C2_Å": 3.68, "bonded": "Mo to 2 Mo and 5 Si; C to 2 Si"}}, "at_the_top": {"bonds_to_the_slab_Å": {"Mo1–Si(s)": [2.76, 2.78, 2.78, 2.82, 2.82], "Mo1–Mo(s)": [3.36, 3.39], "C2–Si(s)": [1.86]}, "own_bonds_Å": {"Mo1–C2": 2.63, "C2–O3": 1.17, "Mo1–C4": 1.99, "C4–O5": 1.16, "Mo1–C6": 2.0, "C6–O7": 1.16, "Mo1–C8": 2.0, "C8–O9": 1.16}, "bader_charge_e": -0.64, "bader_charges_e": {"C2": 0.36, "O3": -1.07, "C4": 0.79, "O5": -1.1, "C6": 0.81, "O7": -1.1, "C8": 0.81, "O9": -1.1}, "work_function_eV": {"clean": 4.58, "with_it": 5.03}, "d_band_centre_of_the_bonded_atoms_when_clean_eV": -0.28, "largest_move_of_a_slab_atom_Å": 0.41, "wavenumbers_cm-1": "103i 35 56 65 80 82 100 102 108 118 138 268 365 394 395 404 410 436 452 463 499 524 545 1831 1933 1945 1987", "structure_Å": "Mo1 0.00 0.00 1.07; C2 1.87 1.82 1.40; O3 2.30 2.20 2.42; C4 -1.21 -1.17 2.13; O5 -1.89 -1.83 2.81; C6 -0.67 1.40 2.34; O7 -1.04 2.17 3.11; C8 1.37 -0.70 2.36; O9 2.12 -1.09 3.14; Si(s) 0.04 0.02 -1.70; Mo(s) 2.46 -0.74 -1.13; Mo(s) -0.71 2.43 -1.13; Si(s) 1.66 1.64 -0.44; Si(s) -1.60 -1.63 -0.48; Si(s) 0.96 -2.42 -0.01; Si(s) -2.42 0.94 -0.01"}}, "run_times": ["a search for a fragment's poses with the learned potential PET-MAD (93 atoms): 1,147 s on 16 vCPUs (AMD EPYC).", "a search for a step's saddles with the learned potential PET-MAD (93 atoms): 1,254 s on 16 vCPUs (AMD EPYC).", "rev-vdW-DF2 search for a saddle and its ends in our DFT code, with the learned potential PET-MAD choosing the steps, 2 runs (93 atoms): 316 to 1,478 s each on 16 vCPUs (AMD EPYC).", "rev-vdW-DF2 relaxation of a slab in our DFT code (84 atoms): 23 s on 16 vCPUs (AMD EPYC).", "rev-vdW-DF2 single point on a slab in our DFT code, with a search for lower electronic states, 3 runs (84 to 93 atoms): 16 to 258 s each on 16 vCPUs (AMD EPYC).", "r²SCAN+rVV10 single point on a slab in our DFT code, with a search for lower electronic states, 2 runs (84 to 93 atoms): 92 to 171 s each on 16 vCPUs (AMD EPYC).", "optB88-vdW single point on a slab in our DFT code, with a search for lower electronic states, 2 runs (84 to 93 atoms): 29 to 47 s each on 16 vCPUs (AMD EPYC).", "RPBE single point on a slab in our DFT code, with a search for lower electronic states, 2 runs (84 to 93 atoms): 41 to 47 s each on 16 vCPUs (AMD EPYC).", "searches for saddles and their ends with a learned potential, and not DFT (93 atoms): 46 s on one shared H100.", "rev-vdW-DF2 force constants of an adsorbate by finite differences in our DFT code, 2 runs (93 atoms): 397 to 532 s each on 16 vCPUs (AMD EPYC)."]}